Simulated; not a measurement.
{"formula": "Cs2KSb2", "space_group": "C2/c", "property": "band gap", "method": {"name": "HSE06, without phonons or spin–orbit coupling", "program": "dft", "known_error": "We have no test on such magnets, and in our tests on 44 magnetic insulators of 3d metals HSE06 missed the measured gap by 0.7 eV on average."}, "notes": ["The least direct gap is taken within one spin.", "HSE06 with spin–orbit coupling isn't set up here for magnets.", "Spin–orbit coupling, which is left out, may change this gap.", "Coordinates of k are in the reciprocal axes of the conventional cell."], "caution": "The crystal's structure or ground state is in some doubt; see the notes after the results.", "structure": {"cell": {"a": 12.815, "b": 7.279, "c": 10.511, "beta": 103.22}, "sites": [["Cs", "8f", 0.1528, 0.1683, 0.1445], ["K", "4e", 0, 0.6196, 0.25], ["Sb", "8f", 0.1516, 0.3282, 0.5022]], "relaxed_in": "r²SCAN+rVV10", "starting_structure": "a calculated one from the Alexandria database"}, "values": {"band_gap_eV": 0.31, "gap_type": "indirect", "valence_top_at": "zone-boundary point k = (1, 0, 0)", "conduction_bottom_at": "zone-boundary point k = (0.5, 0.5, −0.5)", "least_direct_gap_eV": 0.41, "least_direct_gap_at": "zone-boundary point k = (1, 0, 0)", "band_gap_with_spin_orbit_eV": null, "sizes_of_the_largest_moments_within_atomic_spheres_μB": {"Sb": 0.15}}, "ground_state": {"method": "r²SCAN+rVV10", "program": "dft", "energy_above_hull_meV_per_atom": 72, "band_gap_eV": 0.0, "band_gap_with_spin_orbit_eV": 0.0, "magnetic_order": "ferromagnetic", "kind_of_order_is_decided_in_this_method": false}, "notes_on_the_results": {"notes": ["Both edges belong to the minority spin.", "The remaining notes are on the crystal's structure and ground state.", "The magnetic order is undecided, since a rougher run with opposed spins, which are slight within the atomic spheres, ended near or below parallel spins and wasn't followed up. DFT often gives a metal weak moments that the real one lacks, so this one's may not be real.", "Spin–orbit coupling takes the ground state's density of states at the Fermi level from 0.28 to 0.34 per eV per atom."]}, "run_times": {"this_property": ["HSE06 single point with band energies, 2 runs (10 atoms, 30 k-points, bands at 5 k-points, spin-polarised): 61 to 80 s each on 32 vCPUs (Intel Xeon)."]}}